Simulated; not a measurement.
{"formula": "NaAs2S3", "space_group": "Cm", "property": "relaxed structure and formation energy", "method": {"name": "r²SCAN+rVV10", "program": "dft", "known_error": "On layered crystals in our tests, it missed measured formation enthalpies by 0.08 eV per atom and volumes by 1.9% on average. Its competing phases and elements may have used any of our builds. Put on one zero, their energies agreed within 0.13 meV per atom in nine of ten, but about one magnetic run in fifty ended in another state."}, "notes": ["A learned potential took the relaxation's first steps, and DFT finished it. No distortion of lower symmetry was looked for, except any that an order of spins or orbitals brings, so the crystal may be unstable against one.", "The hull is built from a list of measured and predicted phases of these elements, in the same method. Most of those were relaxed by a learned potential and then loosely by DFT, which in a few left the potential's cell as it was.", "A label such as As1 counts that element's sites, in the structure's order.", "The formation energy is relative to bcc Na, grey As and orthorhombic S₈.", "Our list of phases has no other structure of this formula, so none was compared.", "The gap in r²SCAN+rVV10 is typically 20 to 30% too narrow, by our tests."], "caution": "Some of these results are doubtful; see the notes after them.", "structure": {"cell": {"a": 6.997, "b": 12.386, "c": 7.333, "beta": 91.74}, "sites": [["Na", "4b", 0, 0.157, 0], ["As", "2a", 0.213, 0, 0.5179], ["As", "2a", 0.5535, 0, 0.9271], ["As", "4b", 0.2041, 0.3994, 0.4231], ["S", "2a", 0.1312, 0, 0.231], ["S", "2a", 0.8271, 0, 0.7789], ["S", "4b", 0.1241, 0.3579, 0.1202], ["S", "4b", 0.4267, 0.1393, 0.5566]], "relaxed_in": "r²SCAN+rVV10", "before_relaxation": {"source": "a calculated one from the Alexandria database", "space_group": "Cm", "cell": {"a": 8.46, "b": 12.022, "c": 7.577, "beta": 99.23}, "sites": [["Na", "4b", 0, 0.1575, 0], ["As", "2a", 0.2741, 0, 0.3755], ["As", "2a", 0.5999, 0, 0.9018], ["As", "4b", 0.1986, 0.3942, 0.4046], ["S", "2a", 0.2476, 0, 0.0845], ["S", "2a", 0.8139, 0, 0.7614], ["S", "4b", 0.1899, 0.3549, 0.0975], ["S", "4b", 0.4545, 0.1421, 0.4696]]}}, "values": {"formation_energy_eV_per_atom": -0.423, "energy_above_hull_meV_per_atom": 110, "cohesive_energy_eV_per_atom": 3.17, "band_gap_eV": 1.92, "gap_is_direct": false, "least_direct_gap_eV": 2.0, "density_g_per_cm3": 2.81, "volume_Å3_per_atom": 26.47, "magnetic_order": "none", "dimensions_of_bonding": 2, "is_polar": true, "nearest_neighbours_Å": {"As–S": 2.16, "Na–S": 2.72}, "neighbours": {"Na": "4 S at 2.72 to 2.81 Å [NaS₄, with angles of 75 to 160°]", "As1": "3 S (1 at 2.16 and 2 at 2.29 Å) [AsS₃ trigonal pyramid]", "As2": "3 S (1 at 2.23 and 2 at 2.30 Å) [AsS₃ trigonal pyramid]", "As3": "2 S at 2.25 and 2.33 Å and 1 As at 2.49 Å", "S1 and S2": "1 As at 2.16 to 2.23 Å and 2 Na at 2.72 to 2.78 Å", "S3": "2 As at 2.30 and 2.33 Å (117° apart) and 2 Na at 2.77 and 2.81 Å", "S4": "2 As at 2.25 and 2.29 Å (111° apart)"}, "shortest_distances_of_other_pairs_Å": {"Na–Na": 3.89}, "lowest_mixture_of_other_formulas": [{"formula": "NaAsS2", "space_group": "P2_1/c", "share_of_atoms": 0.667, "formation_energy_eV_per_atom": -0.718, "structure_is_from": "the Materials Project"}, {"formula": "As4S4", "space_group": "P2_1/c", "share_of_atoms": 0.333, "formation_energy_eV_per_atom": -0.163, "structure_is_from": "the Materials Project"}], "energy_above_that_mixture_meV_per_atom": 110}, "notes_on_the_results": {"notes": ["The crystal's relaxation moved far from the starting structure.", "Through its 4 S, Na shares edges with 1 Na and 1 As, and corners with 2 Na (Na–S–Na 97°) and 4 As. Through its 3 S, As1 shares corners with 2 Na and 2 As (As–S–As 111°). Through its 3 S, As2 shares edges with 2 Na, and corners with 2 Na and 2 As (As–S–As 117°). Through its 2 S, As3 shares corners with 2 Na and 2 As (As–S–As 111 to 117°).", "The strongest bonds, judged by their lengths, form layers, and the shortest contact between those is As–S at 2.99 Å.", "No moments survive from a start with parallel spins.", "The band gap is indirect, from a point near k = (0.21, 0.04, −0.14) to the zone-boundary point k = (0.5, 0.5, 0). The least direct gap lies at the zone-boundary point k = (0.5, 0.5, 0). Here k is in the reciprocal axes of the conventional cell."]}, "run_times": {"relaxation_and_ground_state": ["The learned potential PET-MAD, first guess at the structure, which DFT may not use (12 atoms): 16 s on 4 vCPUs (AMD EPYC).", "r²SCAN+rVV10 single point (12 atoms, 24 k-points, spin-polarised): 22 s on 4 vCPUs (Intel Xeon).", "r²SCAN+rVV10 relaxation, 3 runs (12 atoms): from 21 s (135 k-points, 2 steps) to 63 s (32 k-points, 20 steps) on 16 vCPUs (Intel Xeon), summing to 1.9 min.", "r²SCAN+rVV10 single point with band energies, 2 runs (12 atoms, 36 k-points): 12 s (bands at 78 k-points) and 14 s (bands at 59 k-points) on 16 vCPUs (Intel Xeon).", "r²SCAN+rVV10 single point with band energies (12 atoms, 36 k-points, bands at 17 k-points): 17 s on 4 vCPUs (Intel Xeon).", "Together these used 41 vCPU-minutes."]}}